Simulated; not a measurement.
{"formula": "Ru2MnGe", "space_group": "P4/mmm", "property": "Bader charges", "method": {"name": "r²SCAN, with Bader's analysis of the density", "program": "our DFT code", "known_error": "In our tests on over 100 crystals, our DFT code's and VASP's mean charges of an element differed by 0.01 e in the median, and by about 0.3 e at most, in perchlorates, where our DFT code's match a calculation with all the electrons."}, "notes": ["A Bader charge is not an oxidation state: in a salt it's usually smaller, and in an alloy it also counts how the atoms share the space.", "Our own script averages the atoms' charges, and gives any maximum of the density on a bond between two like atoms of a non-metal or metalloid to those atoms.", "Electrons between the atoms, as in an electride, count as an atom's unless the density has a maximum there.", "The remaining notes are on the crystal's structure and ground state.", "r²SCAN can give a metal moments that are too large, or that the real one lacks, and can choose the wrong order."], "caution": "The crystal's structure or ground state is in some doubt; see the notes after the results.", "structure": {"cell": {"a": 4.208, "c": 3.011}, "sites": [["Ru", "2e", 0, 0.5, 0.5], ["Mn", "1a", 0, 0, 0], ["Ge", "1c", 0.5, 0.5, 0]], "relaxed_in": "r²SCAN", "starting_structure": "a calculated one from the Open Quantum Materials Database"}, "values": {"mean_charges_e": {"Ru": -0.53, "Mn": 0.78, "Ge": 0.28}, "mean_basin_volumes_Å3": {"Ru": 15.7, "Mn": 9.7, "Ge": 12.2}}, "ground_state": {"method": "r²SCAN", "program": "our DFT code", "energy_above_hull_meV_per_atom": 49, "magnetic_order": "ferromagnetic", "kind_of_order_is_decided_in_this_method": false}, "notes_on_the_results": {"notes": ["The remaining notes are on the crystal's structure and ground state.", "The crystal lies 49 meV per atom above another structure of this formula, one from the Materials Project in space group Fm-3m.", "The magnetic order is undecided, since the lowest states are too close to rank with confidence."]}, "run_times": {"this_property": ["Our DFT code, r²SCAN single point with Bader charges (4 atoms, 3,840 k-points, spin-polarised): 57 s on 4 vCPUs (AMD EPYC)."]}}